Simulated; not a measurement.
{"material": "amorphous In₆₅Zn₂₂Zr₁₃ oxide", "family": "amorphous oxide semiconductors", "design": {"base": "In", "second": "Zr", "second_percent": 13, "third": "Zn", "third_percent": 22, "fourth": null, "fourth_percent": 0}, "nominal_atomic_percent": {"In": 26.48, "O": 59.27, "Zn": 8.96, "Zr": 5.3}, "method": "One cell of this glass, which learned potentials quenched from the melt and DFT then relaxed. One cell's values scatter about the glass's. Springs kept the hot anions from pairing. So fast a quench leaves more disorder than a real glass has, and the composition may really crystallise or unmix. VASP then calculated the cells in r²SCAN+rVV10 at one k-point, without spin. A cell counts as relaxed if no force is over 0.15 eV/Å. A learned potential proposes how the ions follow a strain or a field, and directions in which it slides are pinned. That can leave one cell's modulus a fifth too high. The moduli are Voigt's averages, an upper bound. Neighbours are counted within 1.32 times the cation's usual distance to its three nearest anions, and their means are over the cations. The mean bond length averages each kind of bond's median. The formation energy is from the elements' crystals and molecules, whose runs had their own cutoff and k-meshes, with no correction. The electrons' responses are plain r²SCAN's. ε∞ is from our DFT code, by perturbation theory on a 3×3×3 mesh, with the cells as VASP had relaxed them. The ions' part of κ is VASP's, with Born charges from a finite field at one k-point. The spectrum is VASP's, of independent electrons on a 3×3×3 mesh, with the empty bands raised by HSE06's shift. Tauc's line is fitted where α is 30,000 to 200,000 per cm, and no gap is given where it ends well below the cells' lowest transitions. The index is at 633 nm, from our DFT code's ε∞, with that spectrum's dispersion.", "check_against_measurements": {"summary": "Against measurements on dense films and bulk glasses of oxides and oxynitrides, this method's mean error, and its root-mean-square error in a change, were: density 1% low and 5% (45 cases); Young's modulus 18% low and 21% (29 cases); index 1% high and 3% (34 cases); dielectric constant κ 3% low and 37% (76 cases); Tauc gap 13% low and 23% (31 cases, and 1 with no value). Over amorphous materials of all sorts, they were 1% high and 2% for 50 bond lengths, and 1% high and 13% for 53 coordination numbers. No formation energy or thermal conductivity was compared. Those cases had ε∞ from VASP's finite field at one k-point, so the index and κ with our DFT code's ε∞ haven't been compared with measurements.", "properties": {"density": {"bar": "met", "least_change_taken_as_resolved": "12%"}, "Young's modulus": {"bar": "missed, with an error in a change of 21% (23% among films), against a bar of 11% and 64% for predicting no change", "least_change_taken_as_resolved": "26%"}, "refractive index": {"bar": "missed, with an error in a change of 4.1% among films, against a bar of 3.5% and 19% for predicting no change", "least_change_taken_as_resolved": "7%"}, "dielectric constant κ": {"bar": "missed, with an error in a change of 37% (45% among films), against a bar of 15% and 90% for predicting no change", "least_change_taken_as_resolved": "57%"}, "mean bond length": {"bar": "missed, with an error in a change of 2.7% among films, against a bar of 2% and 22% for predicting no change", "least_change_taken_as_resolved": "4%"}, "mean coordination number": {"bar": "missed, with an error in a change of 13% (15% among films), against a bar of 10% and 69% for predicting no change", "least_change_taken_as_resolved": "17%"}}}, "atoms_in_the_cell": {"In": 26, "O": 58, "Zn": 9, "Zr": 5}, "density_g_per_cm3": 6.373, "youngs_modulus_gpa": 105.47, "mean_coordination": 5.25, "mean_bond_length_angstrom": 2.126, "formation_energy_ev_per_atom": -2.017, "static_dielectric_constant": 16.213, "refractive_index": 2.141, "bulk_modulus_gpa": 118.883, "shear_modulus_gpa": 39.001, "electronic_dielectric_constant": 4.362, "hse06_gap_between_levels_at_gamma_ev": 2.544, "failures": [], "structure_from_the_learned_potential": {"cubic_cell_side_angstrom": 10.888, "positions_angstrom": {"In": [[10.58, 0.413, 3.616], [10.779, 0.406, 10.833], [0.18, 3.627, 0.258], [0.689, 6.816, 0.036], [0.101, 2.31, 6.459], [8.116, 10.742, 8.127], [10.735, 4.002, 3.642], [6.692, 4.702, 3.365], [6.426, 7.476, 8.401], [8.298, 5.57, 0.58], [4.387, 5.394, 6.129], [2.792, 9.101, 10.39], [8.301, 2.186, 1.45], [9.774, 6.119, 8.185], [7.82, 1.523, 5.105], [5.259, 7.299, 1.702], [2.767, 2.567, 4.655], [5.417, 1.968, 2.663], [5.558, 2.566, 7.387], [8.601, 8.52, 10.845], [5.645, 10.419, 10.887], [8.825, 3.07, 8.812], [2.512, 1.326, 1.59], [3.232, 4.632, 1.904], [8.134, 4.933, 6.01], [2.958, 1.939, 9.342]], "O": [[3.541, 0.171, 0.052], [1.658, 5.051, 0.446], [1.658, 1.655, 7.732], [1.263, 1.038, 4.958], [7.021, 3.22, 6.037], [1.545, 8.358, 1.12], [6.288, 1.437, 0.721], [9.804, 2.272, 4.606], [4.069, 3.722, 9.118], [5.932, 8.544, 6.61], [5.769, 8.665, 3.4], [2.735, 6.628, 6.001], [7.146, 3.914, 0.83], [6.789, 3.105, 9.033], [8.827, 5.098, 4.093], [6.178, 5.817, 5.141], [7.813, 6.167, 7.576], [4.68, 8.527, 0.178], [9.521, 2.108, 10.587], [6.457, 9.693, 9.051], [8.99, 9.043, 7.381], [1.794, 3.223, 2.768], [7.189, 9.399, 1.208], [3.418, 6.615, 2.606], [4.659, 1.047, 8.536], [4.032, 3.356, 6.148], [3.69, 1.069, 3.321], [10.275, 7.6, 9.52], [1.138, 3.912, 5.392], [9.71, 4.824, 9.943], [8.909, 0.333, 2.245], [0.527, 6.206, 3.58], [0.764, 9.496, 6.666], [8.921, 10.545, 4.866], [1.397, 2.037, 10.697], [9.677, 7.086, 1.251], [4.67, 6.355, 8.049], [0.231, 9.091, 3.95], [2.923, 9.187, 3.808], [3.977, 2.764, 0.934], [10.433, 6.844, 6.311], [7.373, 7.002, 10.2], [9.747, 3.867, 1.811], [9.237, 10.229, 9.906], [6.669, 0.65, 6.789], [8.396, 8.084, 4.244], [6.356, 0.311, 3.844], [3.394, 9.375, 8.24], [2.309, 7.093, 9.48], [3.857, 10.752, 5.827], [4.706, 3.908, 3.325], [9.789, 4.144, 7.249], [0.742, 0.323, 1.829], [4.763, 5.345, 0.399], [1.101, 10.133, 9.569], [7.051, 6.35, 2.185], [9.366, 1.438, 7.593], [7.299, 2.694, 3.269]], "Zn": [[1.036, 5.867, 5.565], [3.667, 5.661, 9.676], [2.971, 7.565, 7.656], [4.567, 10.175, 4.039], [2.016, 10.136, 5.209], [1.901, 10.662, 7.774], [9.437, 6.758, 3.207], [10.647, 9.204, 8.494], [6.459, 7.716, 4.96]], "Zr": [[7.626, 9.786, 3.161], [5.504, 3.44, 10.646], [9.933, 8.745, 5.616], [5.037, 10.252, 7.287], [1.789, 7.842, 3.022]]}}, "structure_relaxed_by_dft": {"cubic_cell_side_angstrom": 10.891, "positions_angstrom": {"In": [[10.584, 0.407, 3.622], [10.786, 0.416, 10.815], [0.186, 3.631, 0.269], [0.685, 6.821, 0.032], [0.101, 2.312, 6.46], [8.114, 10.749, 8.124], [10.738, 4.001, 3.646], [6.685, 4.695, 3.394], [6.429, 7.475, 8.413], [8.298, 5.573, 0.586], [4.384, 5.388, 6.146], [2.794, 9.103, 10.393], [8.305, 2.183, 1.451], [9.794, 6.118, 8.196], [7.817, 1.526, 5.09], [5.274, 7.291, 1.684], [2.774, 2.558, 4.654], [5.411, 1.962, 2.645], [5.572, 2.561, 7.376], [8.606, 8.529, 10.85], [5.645, 10.424, 10.886], [8.833, 3.076, 8.817], [2.505, 1.332, 1.582], [3.234, 4.633, 1.904], [8.146, 4.953, 6.02], [2.966, 1.942, 9.338]], "O": [[3.536, 0.171, 0.056], [1.663, 5.058, 0.449], [1.66, 1.664, 7.734], [1.261, 1.037, 4.964], [7.04, 3.23, 6.036], [1.546, 8.365, 1.118], [6.294, 1.438, 0.708], [9.805, 2.272, 4.609], [4.069, 3.727, 9.114], [5.945, 8.552, 6.618], [5.771, 8.657, 3.391], [2.738, 6.63, 5.993], [7.159, 3.906, 0.808], [6.794, 3.118, 9.02], [8.833, 5.09, 4.099], [6.179, 5.814, 5.161], [7.82, 6.151, 7.619], [4.681, 8.533, 0.178], [9.526, 2.114, 10.591], [6.459, 9.7, 9.051], [8.987, 9.047, 7.38], [1.789, 3.218, 2.763], [7.188, 9.402, 1.209], [3.421, 6.617, 2.598], [4.671, 1.049, 8.545], [4.042, 3.346, 6.144], [3.683, 1.061, 3.312], [10.264, 7.611, 9.528], [1.148, 3.906, 5.395], [9.729, 4.833, 9.956], [8.897, 0.331, 2.261], [0.529, 6.205, 3.581], [0.772, 9.491, 6.67], [8.917, 10.545, 4.874], [1.401, 2.046, 10.687], [9.683, 7.094, 1.252], [4.665, 6.363, 8.049], [0.226, 9.103, 3.95], [2.934, 9.159, 3.836], [3.983, 2.764, 0.937], [10.423, 6.835, 6.311], [7.359, 7.013, 10.228], [9.746, 3.871, 1.814], [9.236, 10.241, 9.907], [6.671, 0.655, 6.778], [8.398, 8.077, 4.247], [6.353, 0.311, 3.831], [3.399, 9.381, 8.248], [2.294, 7.097, 9.476], [3.865, 10.789, 5.821], [4.694, 3.905, 3.335], [9.805, 4.141, 7.254], [0.719, 0.355, 1.819], [4.774, 5.353, 0.393], [1.102, 10.133, 9.572], [7.05, 6.328, 2.195], [9.386, 1.434, 7.614], [7.292, 2.695, 3.262]], "Zn": [[1.039, 5.865, 5.568], [3.652, 5.662, 9.674], [2.962, 7.572, 7.651], [4.57, 10.176, 4.033], [2.026, 10.138, 5.215], [1.89, 10.669, 7.781], [9.431, 6.749, 3.202], [10.646, 9.208, 8.495], [6.446, 7.713, 4.96]], "Zr": [[7.624, 9.779, 3.163], [5.509, 3.45, 10.641], [9.928, 8.741, 5.617], [5.033, 10.255, 7.286], [1.79, 7.833, 3.025]]}}, "run_times": ["r²SCAN response to a field in our DFT code, 4 runs (98 to 99 atoms): 30 to 35 s each on one H100."]}